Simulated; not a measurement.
{"material": "amorphous AlLaO₃ on Si", "family": "amorphous insulators on silicon, germanium and other cubic channels", "design": {"channel": "Si", "host": "Al", "guest": "La", "share": 0.5, "nitrogen": 0}, "what": "one periodic stack of amorphous AlLaO₃ and Si(001), with two interfaces", "formula": "Al23La23O85Si88", "method": "A stack is periodic, with two abrupt interfaces on Si(001), and has no native oxide, interlayer, hydrogen or fixed charge. The insulator has just enough extra anions to take the electrons of the faces' cut bonds. The insulator was melted and quenched between the faces by the learned potential PET-MAD, with every mass set to 25 u, under restraints that keep the channel whole, its back bonds free of anions, the anions apart and the film unpolarised. Then r²SCAN relaxed it for up to about eight steps at one k-point, with the channel's inner planes held, and lined up the two sides by the potentials at their atoms. The insulator's edges are medians over 6 cells of the glass alone, which PET-MAD quenched and r²SCAN relaxed. They are from PBE0 with 1/ε∞ of exact exchange, in one snapshot of PET-MAD's zero-point and 300 K vibrations. The channel's edges are HSE06's at r²SCAN's lattice, with the valence edge raised as spin–orbit coupling raises r²SCAN's. The code is our DFT code, but for the channel's lattice and spin–orbit shift and the glass's ε∞, which are VASP's.", "check_against_measurements": {"summary": "This method failed its check, against internal photoemission from one group on 12 channels and photoemission from seven groups on silicon. Between channels, a change in the insulator's conduction edge over the channel's valence edge was 0.68 eV off (root mean square), where 0.5 was allowed and predicting no change gives 0.70. A change of insulator was 0.69 eV off for electrons, against 0.64, and 0.87 for holes, against 0.92. Without silica, both were about twice as far off as predicting no change. Against internal photoemission, the conduction edges of insulators other than silica lay 0.5 eV too low on silicon, on average, and 0.5 eV too high on germanium. Barriers for holes were 0.7 eV too high on average, and Al₂O₃'s and HfO₂'s on silicon 0.9 to 2.3 eV too high. Nine of the alloy channels weren't compared, SiGe among them. The channel's gap, which the barrier for electrons subtracts, is unchecked, as are the density, the permittivity and the bonds.", "properties": {}}, "caveats": ["The potential feels no long-range field, and it sets where the ions near the interface end up, and so the interface's dipole. Melting eight pairs again in r²SCAN moved their mean barriers by up to 0.7 eV, and the standard errors leave that out.", "A stack has a gap if r²SCAN gives it over 0.3 eV at its one k-point. The others are averaged in, and the mean is unsound if they are the majority.", "By our own rule, a cell is partly crystallised if its cations' strongest Bragg peak is over half a perfect crystal's. Glassy ones have 0.15 to 0.4 of it, and some lie between.", "The hybrid's gaps of these glasses can miss those of real films by about 2 eV either way. Silica's is 9.9 eV against a measured 8.9 (Afanas'ev and Stesmans, 2000)."], "against_photoemission": "In this design's mean, the insulator's conduction edge over the channel's valence edge is 0.14 eV above one group's measured value, and the barrier for holes is 0.30 eV above what follows from that group's gap of the insulator.", "this_stack": {"electron_barrier_ev": 1.938, "hole_barrier_ev": 3.092, "r2scan_gap_at_one_k_point_ev": 1.24}, "mean_of_all_stacks": {"electron_barrier_ev": 2.124, "hole_barrier_ev": 2.901, "percent_with_a_gap": 100.0}, "partly_crystallised": false, "strongest_bragg_peak_of_the_cations": 0.155, "mean_atom_of_the_channel_faces": {"bonds_to_insulator_anions": 2.0, "bonds_to_insulator_cations": 0.062, "bonds_along_the_face": 0.0, "share_with_under_four_bonds": 0.0}, "largest_force_left_ev_angstrom": 0.077, "quench_ps": 14.1, "structure_from_learned_potential": {"lattice_angstrom": [[10.88, 0.0, 0.0], [0.0, 10.88, 0.0], [0.0, 0.0, 31.45]], "sites_fractional": [["Si", 0.9858, 0.9811, 0.4335], ["Si", 0.2763, 0.2735, 0.431], ["Si", 0.992, 0.4776, 0.4295], ["Si", 0.2724, 0.7602, 0.4321], ["Si", 0.4714, 0.9834, 0.4271], ["Si", 0.7724, 0.2839, 0.4399], ["Si", 0.4796, 0.4906, 0.4279], ["Si", 0.7767, 0.774, 0.434], ["Si", 0.1288, 0.3702, 0.3873], ["Si", 0.3699, 0.1272, 0.3867], ["Si", 0.1254, 0.8719, 0.3909], ["Si", 0.3729, 0.6267, 0.3851], ["Si", 0.6316, 0.3791, 0.3917], ["Si", 0.8705, 0.1278, 0.3948], ["Si", 0.6276, 0.8763, 0.3902], ["Si", 0.8777, 0.6254, 0.3908], ["Si", 0.9971, 0.2449, 0.3472], ["Si", 0.2459, 0.9981, 0.3458], ["Si", 0.002, 0.7488, 0.3466], ["Si", 0.2477, 0.4996, 0.3443], ["Si", 0.5054, 0.2521, 0.3469], ["Si", 0.7511, 0.0048, 0.3476], ["Si", 0.5041, 0.7517, 0.3454], ["Si", 0.7511, 0.5028, 0.3467], ["Si", 0.125, 0.125, 0.3027], ["Si", 0.375, 0.375, 0.3027], ["Si", 0.125, 0.625, 0.3027], ["Si", 0.375, 0.875, 0.3027], ["Si", 0.625, 0.125, 0.3027], ["Si", 0.875, 0.375, 0.3027], ["Si", 0.625, 0.625, 0.3027], ["Si", 0.875, 0.875, 0.3027], ["Si", 0.0, 0.0, 0.2594], ["Si", 0.25, 0.25, 0.2594], ["Si", 0.0, 0.5, 0.2594], ["Si", 0.25, 0.75, 0.2594], ["Si", 0.5, 0.0, 0.2594], ["Si", 0.75, 0.25, 0.2594], ["Si", 0.5, 0.5, 0.2594], ["Si", 0.75, 0.75, 0.2594], ["Si", 0.125, 0.375, 0.2162], ["Si", 0.375, 0.125, 0.2162], ["Si", 0.125, 0.875, 0.2162], ["Si", 0.375, 0.625, 0.2162], ["Si", 0.625, 0.375, 0.2162], ["Si", 0.875, 0.125, 0.2162], ["Si", 0.625, 0.875, 0.2162], ["Si", 0.875, 0.625, 0.2162], ["Si", 0.0, 0.25, 0.173], ["Si", 0.25, 0.0, 0.173], ["Si", 0.0, 0.75, 0.173], ["Si", 0.25, 0.5, 0.173], ["Si", 0.5, 0.25, 0.173], ["Si", 0.75, 0.0, 0.173], ["Si", 0.5, 0.75, 0.173], ["Si", 0.75, 0.5, 0.173], ["Si", 0.125, 0.125, 0.1297], ["Si", 0.375, 0.375, 0.1297], ["Si", 0.125, 0.625, 0.1297], ["Si", 0.375, 0.875, 0.1297], ["Si", 0.625, 0.125, 0.1297], ["Si", 0.875, 0.375, 0.1297], ["Si", 0.625, 0.625, 0.1297], ["Si", 0.875, 0.875, 0.1297], ["Si", 0.9942, 0.0051, 0.0868], ["Si", 0.2489, 0.2545, 0.085], ["Si", 0.9999, 0.5017, 0.0865], ["Si", 0.2502, 0.752, 0.088], ["Si", 0.499, 0.0009, 0.0865], ["Si", 0.7456, 0.2526, 0.0872], ["Si", 0.4998, 0.5011, 0.0852], ["Si", 0.7478, 0.752, 0.0845], ["Si", 0.1339, 0.3909, 0.0415], ["Si", 0.3701, 0.1223, 0.0428], ["Si", 0.1194, 0.8763, 0.047], ["Si", 0.3795, 0.6346, 0.0437], ["Si", 0.6213, 0.3715, 0.0416], ["Si", 0.8687, 0.1309, 0.0437], ["Si", 0.6275, 0.8855, 0.0413], ["Si", 0.8713, 0.6211, 0.0421], ["Si", 0.9916, 0.2694, 0.0066], ["Si", 0.2608, 0.9749, 0.0028], ["Si", 0.0095, 0.7419, 0.0033], ["Si", 0.2327, 0.5495, 0.9979], ["Si", 0.5072, 0.2294, 0.9999], ["Si", 0.7293, 0.03, 0.996], ["Si", 0.4865, 0.7764, 0.9993], ["Si", 0.7724, 0.4697, 0.999], ["O", 0.1893, 0.2652, 0.5645], ["O", 0.7644, 0.4961, 0.6461], ["Al", 0.0132, 0.2895, 0.7906], ["La", 0.56, 0.653, 0.7554], ["O", 0.2376, 0.2346, 0.4789], ["O", 0.1202, 0.3451, 0.7512], ["Al", 0.5138, 0.2608, 0.589], ["O", 0.4883, 0.0439, 0.712], ["O", 0.2124, 0.9944, 0.9536], ["O", 0.3442, 0.2992, 0.7137], ["O", 0.1657, 0.1977, 0.892], ["O", 0.3098, 0.462, 0.5184], ["Al", 0.4851, 0.3706, 0.7095], ["La", 0.3922, 0.9085, 0.6108], ["O", 0.291, 0.1662, 0.7892], ["O", 0.9874, 0.0332, 0.9023], ["O", 0.2486, 0.8774, 0.6789], ["O", 0.4844, 0.6585, 0.5542], ["La", 0.1208, 0.009, 0.5432], ["O", 0.1202, 0.0884, 0.697], ["La", 0.2659, 0.4146, 0.896], ["La", 0.6186, 0.2996, 0.9104], ["O", 0.0693, 0.3567, 0.8363], ["O", 0.4407, 0.3259, 0.8619], ["La", 0.7594, 0.3881, 0.7192], ["O", 0.6072, 0.1092, 0.8819], ["Al", 0.9105, 0.8977, 0.9196], ["O", 0.8046, 0.7738, 0.6757], ["O", 0.9533, 0.4884, 0.6987], ["O", 0.1983, 0.4688, 0.6695], ["La", 0.3929, 0.0989, 0.8505], ["O", 0.9717, 0.1319, 0.7923], ["Al", 0.1078, 0.0966, 0.9307], ["La", 0.0171, 0.9301, 0.8287], ["O", 0.9366, 0.1203, 0.5608], ["O", 0.0523, 0.0311, 0.4748], ["O", 0.6909, 0.01, 0.6605], ["O", 0.0611, 0.4071, 0.923], ["O", 0.8855, 0.872, 0.4472], ["La", 0.7604, 0.0362, 0.5841], ["O", 0.7452, 0.4873, 0.9479], ["O", 0.363, 0.8668, 0.991], ["La", 0.913, 0.0472, 0.7173], ["O", 0.1954, 0.6144, 0.8723], ["O", 0.0528, 0.1848, 0.9714], ["O", 0.4863, 0.1241, 0.6219], ["O", 0.3439, 0.4396, 0.7937], ["Al", 0.1368, 0.9761, 0.6569], ["La", 0.7458, 0.1598, 0.821], ["O", 0.9102, 0.5737, 0.8902], ["O", 0.8931, 0.3741, 0.9853], ["O", 0.5275, 0.7507, 0.951], ["O", 0.9421, 0.8132, 0.9662], ["O", 0.0591, 0.5254, 0.4725], ["O", 0.5585, 0.422, 0.5483], ["O", 0.3045, 0.5393, 0.9531], ["O", 0.9874, 0.9195, 0.6473], ["O", 0.7278, 0.7307, 0.481], ["Al", 0.8982, 0.7923, 0.6306], ["O", 0.3437, 0.9568, 0.5373], ["O", 0.5402, 0.7745, 0.6519], ["O", 0.0569, 0.8063, 0.8931], ["O", 0.4015, 0.9025, 0.8838], ["La", 0.2739, 0.7801, 0.9195], ["O", 0.7252, 0.1121, 0.7491], ["O", 0.954, 0.8943, 0.757], ["O", 0.8034, 0.8067, 0.5854], ["O", 0.7216, 0.2687, 0.4881], ["La", 0.9301, 0.697, 0.7385], ["La", 0.7913, 0.5107, 0.8297], ["La", 0.577, 0.5544, 0.6217], ["O", 0.5629, 0.5694, 0.823], ["O", 0.5631, 0.3933, 0.7591], ["Al", 0.1858, 0.5666, 0.5041], ["O", 0.3847, 0.3772, 0.4387], ["La", 0.3011, 0.6617, 0.681], ["O", 0.7657, 0.5805, 0.7584], ["O", 0.494, 0.5274, 0.6915], ["O", 0.8904, 0.3774, 0.4465], ["O", 0.123, 0.6522, 0.985], ["O", 0.213, 0.039, 0.6136], ["O", 0.1001, 0.5727, 0.5509], ["O", 0.516, 0.0352, 0.4727], ["O", 0.5972, 0.276, 0.6833], ["O", 0.5795, 0.9667, 0.5508], ["O", 0.8147, 0.8713, 0.8736], ["Al", 0.6617, 0.8515, 0.6785], ["O", 0.6762, 0.2414, 0.5766], ["Al", 0.1188, 0.6905, 0.5886], ["La", 0.987, 0.325, 0.5516], ["O", 0.2511, 0.6951, 0.4785], ["Al", 0.5993, 0.0065, 0.7514], ["Al", 0.2976, 0.2965, 0.526], ["O", 0.9857, 0.65, 0.624], ["Al", 0.9266, 0.4988, 0.6425], ["O", 0.3818, 0.8645, 0.4428], ["Al", 0.699, 0.354, 0.5354], ["Al", 0.2807, 0.3111, 0.7656], ["Al", 0.5667, 0.1209, 0.6708], ["Al", 0.1063, 0.4676, 0.7142], ["O", 0.7713, 0.9728, 0.9506], ["O", 0.4327, 0.2114, 0.5402], ["O", 0.9972, 0.3719, 0.6195], ["O", 0.6575, 0.3456, 0.8364], ["La", 0.5267, 0.7972, 0.5039], ["O", 0.1388, 0.6146, 0.7353], ["O", 0.0479, 0.8094, 0.5593], ["La", 0.2898, 0.9822, 0.7444], ["O", 0.6223, 0.1364, 0.9828], ["O", 0.4283, 0.3721, 0.6173], ["La", 0.237, 0.2782, 0.6401], ["La", 0.8845, 0.6741, 0.5338], ["Al", 0.5056, 0.4132, 0.8151], ["Al", 0.0271, 0.2915, 0.8844], ["O", 0.26, 0.7219, 0.6102], ["O", 0.5094, 0.5632, 0.4725], ["Al", 0.0344, 0.6589, 0.871], ["O", 0.2112, 0.883, 0.8046], ["O", 0.8627, 0.314, 0.8912], ["La", 0.6177, 0.8936, 0.8993], ["O", 0.8635, 0.3479, 0.7822], ["O", 0.6457, 0.8574, 0.735], ["O", 0.8149, 0.4667, 0.5429], ["O", 0.3709, 0.7454, 0.7476], ["O", 0.45, 0.2869, 0.9569], ["Al", 0.9013, 0.4465, 0.9261], ["La", 0.2382, 0.6629, 0.799], ["Al", 0.4643, 0.0584, 0.5251], ["O", 0.5467, 0.0251, 0.803], ["O", 0.0056, 0.6816, 0.8152], ["Al", 0.4606, 0.5244, 0.5243]]}, "structure_after_r2scan": {"lattice_angstrom": [[10.88, 0.0, 0.0], [0.0, 10.88, 0.0], [0.0, 0.0, 31.45]], "sites_fractional": [["Si", 0.9859, 0.9807, 0.4334], ["Si", 0.2764, 0.2728, 0.4298], ["Si", 0.9915, 0.4779, 0.4288], ["Si", 0.2726, 0.7579, 0.4316], ["Si", 0.4718, 0.9812, 0.4265], ["Si", 0.7733, 0.2834, 0.4386], ["Si", 0.4798, 0.4889, 0.4271], ["Si", 0.7768, 0.7743, 0.4335], ["Si", 0.1281, 0.3702, 0.3869], ["Si", 0.3703, 0.1257, 0.3863], ["Si", 0.125, 0.8713, 0.3911], ["Si", 0.3727, 0.6253, 0.3847], ["Si", 0.6321, 0.3786, 0.3913], ["Si", 0.8708, 0.127, 0.3947], ["Si", 0.6278, 0.8755, 0.3898], ["Si", 0.8773, 0.626, 0.3906], ["Si", 0.9964, 0.2445, 0.3468], ["Si", 0.2456, 0.9968, 0.3455], ["Si", 0.0022, 0.7489, 0.3463], ["Si", 0.2475, 0.4988, 0.3439], ["Si", 0.5051, 0.2519, 0.3466], ["Si", 0.7516, 0.0045, 0.3471], ["Si", 0.5035, 0.7513, 0.3451], ["Si", 0.7514, 0.5026, 0.3462], ["Si", 0.125, 0.125, 0.3027], ["Si", 0.375, 0.375, 0.3027], ["Si", 0.125, 0.625, 0.3027], ["Si", 0.375, 0.875, 0.3027], ["Si", 0.625, 0.125, 0.3027], ["Si", 0.875, 0.375, 0.3027], ["Si", 0.625, 0.625, 0.3027], ["Si", 0.875, 0.875, 0.3027], ["Si", 0.0, 0.0, 0.2594], ["Si", 0.25, 0.25, 0.2594], ["Si", 0.0, 0.5, 0.2594], ["Si", 0.25, 0.75, 0.2594], ["Si", 0.5, 0.0, 0.2594], ["Si", 0.75, 0.25, 0.2594], ["Si", 0.5, 0.5, 0.2594], ["Si", 0.75, 0.75, 0.2594], ["Si", 0.125, 0.375, 0.2162], ["Si", 0.375, 0.125, 0.2162], ["Si", 0.125, 0.875, 0.2162], ["Si", 0.375, 0.625, 0.2162], ["Si", 0.625, 0.375, 0.2162], ["Si", 0.875, 0.125, 0.2162], ["Si", 0.625, 0.875, 0.2162], ["Si", 0.875, 0.625, 0.2162], ["Si", 0.0, 0.25, 0.173], ["Si", 0.25, 0.0, 0.173], ["Si", 0.0, 0.75, 0.173], ["Si", 0.25, 0.5, 0.173], ["Si", 0.5, 0.25, 0.173], ["Si", 0.75, 0.0, 0.173], ["Si", 0.5, 0.75, 0.173], ["Si", 0.75, 0.5, 0.173], ["Si", 0.125, 0.125, 0.1297], ["Si", 0.375, 0.375, 0.1297], ["Si", 0.125, 0.625, 0.1297], ["Si", 0.375, 0.875, 0.1297], ["Si", 0.625, 0.125, 0.1297], ["Si", 0.875, 0.375, 0.1297], ["Si", 0.625, 0.625, 0.1297], ["Si", 0.875, 0.875, 0.1297], ["Si", 0.9949, 0.004, 0.0872], ["Si", 0.2494, 0.2538, 0.0854], ["Si", 0.0, 0.5007, 0.0864], ["Si", 0.2512, 0.7508, 0.0882], ["Si", 0.4994, 0.9997, 0.0865], ["Si", 0.7465, 0.2509, 0.0872], ["Si", 0.5009, 0.4993, 0.0856], ["Si", 0.749, 0.7503, 0.0847], ["Si", 0.1343, 0.3889, 0.0417], ["Si", 0.369, 0.1206, 0.043], ["Si", 0.1188, 0.8743, 0.0475], ["Si", 0.38, 0.6313, 0.0444], ["Si", 0.6207, 0.369, 0.0416], ["Si", 0.8692, 0.1278, 0.0438], ["Si", 0.6281, 0.8825, 0.0415], ["Si", 0.8704, 0.6183, 0.0417], ["Si", 0.9939, 0.2653, 0.0072], ["Si", 0.2615, 0.9704, 0.0035], ["Si", 0.0103, 0.7394, 0.0039], ["Si", 0.2333, 0.5473, 0.9987], ["Si", 0.5074, 0.226, 0.0002], ["Si", 0.7292, 0.0273, 0.9966], ["Si", 0.486, 0.7721, 0.0003], ["Si", 0.7732, 0.4634, 0.9988], ["O", 0.1906, 0.2571, 0.5628], ["O", 0.7645, 0.4901, 0.6442], ["Al", 0.0102, 0.2793, 0.7895], ["La", 0.5581, 0.6455, 0.7552], ["O", 0.2367, 0.2329, 0.4775], ["O", 0.1176, 0.3371, 0.7504], ["Al", 0.5144, 0.2567, 0.5874], ["O", 0.4849, 0.035, 0.7092], ["O", 0.213, 0.9873, 0.9541], ["O", 0.343, 0.2905, 0.7131], ["O", 0.1677, 0.1911, 0.8925], ["O", 0.3104, 0.4577, 0.5179], ["Al", 0.4834, 0.3625, 0.7088], ["La", 0.392, 0.9023, 0.6103], ["O", 0.286, 0.1595, 0.7888], ["O", 0.9886, 0.0297, 0.9029], ["O", 0.2478, 0.8693, 0.6787], ["O", 0.4855, 0.654, 0.5533], ["La", 0.1225, 0.0034, 0.5432], ["O", 0.1174, 0.0765, 0.6983], ["La", 0.2648, 0.4058, 0.8969], ["La", 0.6182, 0.2912, 0.9097], ["O", 0.0638, 0.3461, 0.8355], ["O", 0.438, 0.3199, 0.8615], ["La", 0.7558, 0.3842, 0.7175], ["O", 0.6038, 0.1006, 0.8805], ["Al", 0.9119, 0.893, 0.9194], ["O", 0.8026, 0.7655, 0.6746], ["O", 0.9517, 0.4783, 0.6971], ["O", 0.1986, 0.4612, 0.6693], ["La", 0.3892, 0.0901, 0.8493], ["O", 0.9658, 0.1227, 0.793], ["Al", 0.1095, 0.091, 0.9315], ["La", 0.013, 0.9224, 0.8279], ["O", 0.9382, 0.1143, 0.5611], ["O", 0.0514, 0.0305, 0.475], ["O", 0.6885, 0.0023, 0.6589], ["O", 0.0589, 0.3961, 0.9226], ["O", 0.8842, 0.873, 0.4474], ["La", 0.7605, 0.0291, 0.5827], ["O", 0.7447, 0.4791, 0.9476], ["O", 0.3629, 0.8622, 0.9924], ["La", 0.9091, 0.0382, 0.7157], ["O", 0.1936, 0.6074, 0.8724], ["O", 0.0579, 0.1787, 0.9731], ["O", 0.4838, 0.12, 0.6204], ["O", 0.3409, 0.4328, 0.7928], ["Al", 0.1354, 0.9679, 0.6571], ["La", 0.7408, 0.1509, 0.8187], ["O", 0.9087, 0.5646, 0.8895], ["O", 0.8942, 0.3688, 0.9857], ["O", 0.5234, 0.7445, 0.9516], ["O", 0.9433, 0.8111, 0.9666], ["O", 0.0586, 0.5256, 0.472], ["O", 0.5588, 0.417, 0.5478], ["O", 0.3023, 0.5354, 0.9534], ["O", 0.9863, 0.9106, 0.6475], ["O", 0.7283, 0.7286, 0.4804], ["Al", 0.8977, 0.7842, 0.6299], ["O", 0.3438, 0.9527, 0.5372], ["O", 0.5379, 0.7667, 0.6507], ["O", 0.0529, 0.7991, 0.8931], ["O", 0.4007, 0.8952, 0.8842], ["La", 0.2738, 0.7726, 0.9201], ["O", 0.7206, 0.1024, 0.7474], ["O", 0.9459, 0.8862, 0.7568], ["O", 0.804, 0.7986, 0.5843], ["O", 0.7216, 0.2665, 0.4867], ["La", 0.9278, 0.69, 0.7374], ["La", 0.792, 0.4993, 0.8285], ["La", 0.5772, 0.55, 0.6205], ["O", 0.5609, 0.5614, 0.8225], ["O", 0.5607, 0.3838, 0.7587], ["Al", 0.187, 0.5629, 0.5034], ["O", 0.3846, 0.3761, 0.4382], ["La", 0.3005, 0.6541, 0.6805], ["O", 0.7646, 0.5738, 0.7582], ["O", 0.4951, 0.5197, 0.6913], ["O", 0.8912, 0.3768, 0.4461], ["O", 0.1248, 0.6508, 0.9858], ["O", 0.2117, 0.033, 0.6141], ["O", 0.1014, 0.5648, 0.5504], ["O", 0.5154, 0.0317, 0.4725], ["O", 0.5959, 0.2686, 0.6824], ["O", 0.579, 0.9611, 0.55], ["O", 0.8133, 0.8691, 0.8737], ["Al", 0.66, 0.8435, 0.677], ["O", 0.6761, 0.2354, 0.5753], ["Al", 0.12, 0.6827, 0.5879], ["La", 0.988, 0.3194, 0.5499], ["O", 0.2525, 0.6923, 0.4782], ["Al", 0.5944, 0.998, 0.7491], ["Al", 0.2983, 0.2919, 0.5245], ["O", 0.987, 0.6432, 0.6235], ["Al", 0.9267, 0.4917, 0.6408], ["O", 0.3817, 0.8626, 0.4422], ["Al", 0.6992, 0.3495, 0.5346], ["Al", 0.278, 0.3038, 0.7647], ["Al", 0.5647, 0.1146, 0.669], ["Al", 0.1041, 0.4594, 0.7133], ["O", 0.7716, 0.9696, 0.9514], ["O", 0.4331, 0.2075, 0.5388], ["O", 0.9983, 0.3653, 0.618], ["O", 0.6546, 0.3365, 0.8358], ["La", 0.5267, 0.7929, 0.503], ["O", 0.1351, 0.6067, 0.7344], ["O", 0.0508, 0.8022, 0.5585], ["La", 0.2887, 0.9749, 0.7441], ["O", 0.6219, 0.1325, 0.9829], ["O", 0.4284, 0.3666, 0.6163], ["La", 0.2398, 0.2732, 0.6379], ["La", 0.8868, 0.6677, 0.5323], ["Al", 0.5027, 0.406, 0.8144], ["Al", 0.0253, 0.2804, 0.8837], ["O", 0.2608, 0.7152, 0.6099], ["O", 0.5111, 0.5597, 0.472], ["Al", 0.0323, 0.6517, 0.8707], ["O", 0.2081, 0.8778, 0.8051], ["O", 0.8603, 0.3048, 0.8908], ["La", 0.6174, 0.8879, 0.9008], ["O", 0.861, 0.3384, 0.78], ["O", 0.6417, 0.8489, 0.7334], ["O", 0.8157, 0.4616, 0.5423], ["O", 0.368, 0.7363, 0.7477], ["O", 0.4497, 0.2819, 0.9569], ["Al", 0.9, 0.4371, 0.9252], ["La", 0.2341, 0.6547, 0.7984], ["Al", 0.4644, 0.0538, 0.5248], ["O", 0.5352, 0.0167, 0.7998], ["O", 0.0024, 0.6739, 0.815], ["Al", 0.4614, 0.5197, 0.5235]]}, "definitions": "The barrier for holes is the channel's valence edge less the insulator's, and that for electrons is the insulator's conduction edge less the channel's. By our own rule, the glass's valence edge passes over one filled level for every 20 anions, which in oxides usually puts it 0.2 to 0.7 eV under the highest, and with nitrogen can put it further. Its conduction edge passes over up to as many empty levels that are spread over fewer than ten atoms.", "run_times": ["r²SCAN and HSE06 on the channel's crystal in our DFT code (8 atoms): 26 s on 16 vCPUs (Intel Xeon).", "melt, quench and vibrations of the glass with PET-MAD, 6 runs (105 atoms): 854 to 948 s each on 4 vCPUs (Intel Xeon).", "r²SCAN relaxation of the glass in our DFT code, 6 runs (105 atoms): 147 to 746 s each on 16 vCPUs (AMD EPYC, Intel Xeon).", "levels of the glass in our DFT code, once with HSE06 and twice with dielectric-dependent PBE0, 6 runs (105 atoms): 318 to 396 s each on 16 vCPUs (AMD EPYC, Intel Xeon).", "melt and quench of the insulator on the channel with PET-MAD, 10 runs (219 atoms): 588 to 718 s each on 16 vCPUs (Intel Xeon).", "r²SCAN relaxation of the stack in our DFT code, 10 runs (219 atoms): 97 to 202 s each on 16 vCPUs (AMD EPYC, Intel Xeon)."]}